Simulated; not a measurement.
{"property": "adsorption energy", "adsorbate": "CH4", "adsorbate_name": "methane", "adsorbate_formula": "CH4", "surface": "bare Pd(111)", "series": ["Adsorption of the hydrides of C, N, O and F on bare Pd(111), changing the element", "Adsorption of the fluoromethanes on bare Pd(111), changing the number of F", "Adsorption of compounds of C on bare Pd(111), changing the ligands", "Adsorption of the compounds MH4 on bare Pd(111), changing the central atom M", "Adsorption of CH4 on the close-packed faces of bare metals, changing the metal"], "definition": "The energy of the slab with one adsorbate, less those of the relaxed clean slab and the free adsorbate, so that a negative one means binding. It has no zero-point, thermal or spin–orbit term.", "method": "Plane-wave PAW DFT, with a dipole correction and Gaussian smearing of 0.2 eV, extrapolated to none. r²SCAN+rVV10 relaxed the slabs at a cutoff of 570 eV with a shifted 2×2 mesh, and their energies are single points with a shifted 3×3 mesh. rev-vdW-DF2 and vdW-DF2 each relaxed the lowest structure and its references again, with no search of its own (so a looser form may be lower in it) and with the slab scaled to its own lattice, at 510 eV (570 for vdW-DF2). The free adsorbate is in a box, at Γ with 0.01 eV of smearing. The DFT code's cutoffs are the middle of a smooth edge, and its single points have its search for lower electronic states. The slab's runs have no spin, though r²SCAN+rVV10 would lower the clean one's free energy at this smearing by 0.43 eV by making it magnetic, which is probably an artefact.", "slab": "The slab was cut from the bulk crystal, with 4 atomic layers. The lowest 2 are held at the bulk's places. Its cell has 64 Pd, and one adsorbate on one side, which is 0.95 per nm².", "search": "The learned potential PET-MAD with D3 and another learned potential proposed poses from 208 starts and 48 further moves. DFT took a few steps in 10 trials, and went on to relax 3. The search was for the whole molecule, and didn't look for its reactions, whose products may lie much lower. Starts were put in contact, so a barrier may lie between the gas and a structure here.", "known_errors": "Against 16 measured energies of NH₃ and small organic molecules on Cu, Ag, Au and Pt, r²SCAN+rVV10 failed our check. It missed them by 0.22 eV on average (31% of their mean), always binding too strongly, and changes between like cases by 0.22 eV (42%). The other methods' errors in the energies were 11% in rev-vdW-DF2, 34% in vdW-DF2 and 55% in RPBE (4 cases). Against the RPA on its own structures, on Cu, Ru, Mo and TiN, r²SCAN+rVV10 bound molecules more strongly by 0.42 eV on average (44%, in 38 cases), and atoms and radicals by 0.45 eV (12%, in 17). rev-vdW-DF2 did so by 21% and 13%. In 70 random cases, two searches that were at least as thorough as this one differed by over 0.05 eV in five (by up to 1.2 eV, or about 50%), and in a sixth only one of them found a minimum with the molecule whole. So a lower structure is missed in a few per cent or more. In 25 cases, 1.3 to 2 times the area moved the energy by 0.02 eV on average (1%), and 0.19 at most. On ten metallic faces two more held layers moved CO's and O's energies by 0.06 eV on average (2%), and by 0.13 at most.", "adsorption_energy_eV": {"r²SCAN+rVV10": -0.25, "rev-vdW-DF2": -0.16, "vdW-DF2": -0.15}, "agreement": "The 3 functionals agree on the sign. They span 0.10 eV, or 40% of r²SCAN+rVV10's value.", "in_r²SCAN+rVV10": {"geometry": {"about": "A bond here is a distance within 0.4 Å of the sum of two covalent radii, or 0.3 Å with H, and a partial one within about 0.7 Å.", "binding": "Its H is near enough to the surface's Pd for a long or partial bond.", "bonds_to_the_surface": {"adsorbate H (which had bonds to 1 C) to surface Pd": {"ang": [2.35], "bond_index_ICOBI": [0.02]}}, "height_of_its_lowest_C_over_the_outermost_Pd_ang": 3.0, "its_most_changed_bonds_free_and_adsorbed_ang": {"C–H": [[1.087, 1.1], [1.087, 1.09], [1.088, 1.09], [1.088, 1.09]]}, "largest_move_in_the_slab_but_for_H_ang": {"Pd": 0.01}, "shortest_distance_to_its_periodic_images_ang": 9.22}, "parts_of_the_energy_eV": {"straining_the_slab": 0.0, "straining_the_adsorbate": 0.0, "joining_the_two_in_those_shapes": -0.25}, "rVV10's_term_within_the_whole_eV": -0.14, "bader_charges_e": {"net_on_the_adsorbate's_atoms": 0.0, "at_its_closest_bonds_before_and_after": {"adsorbate H (which had bonds to 1 C)": [-0.01, -0.01], "surface Pd": [-0.03, 0.0]}}, "dipole_of_the_free_adsorbate_debye": 0.0, "work_function_clean_and_covered_eV": [5.33, 5.12], "d_band_centre_of_the_clean_site_from_the_fermi_level_eV": {"Pd": -1.82}, "vibrations": {"about": "Harmonic and unscaled. The slab is fixed. Modes against the surface are rough, and those under 100 cm⁻¹ aren't listed.", "free_per_cm": [3151, 3149, 3149, 3031, 1561, 1561, 1326, 1325, 1325], "adsorbed_per_cm": [3129, 3122, 3053, 2933, 1533, 1516, 1309, 1303, 1286, 148, 102], "change_of_zero_point_energy_on_adsorption_eV": 0.0}, "other_relaxed_structures": [{"binding": "No atom of it is within bonding distance of the surface, and it has no ordinary hydrogen bond.", "energy_from_the_same_zero_eV": -0.25}], "structure": {"about": "In Å, from the slab's nearest atom, with z along the outward normal.", "cell_ang": [[11.004, 0.0, 0.0], [-5.502, 9.529, 0.0], [0.0, 0.0, 24.0]], "adsorbate": ["C 0.04 0.56 2.99", "H 0.00 -0.32 2.33", "H -0.82 1.20 2.81", "H 0.96 1.12 2.80", "H 0.03 0.21 4.02"], "nearest_atoms_of_the_slab": ["Pd 0.00 0.00 0.00", "Pd -1.38 2.39 -0.02", "Pd 1.38 2.39 -0.02", "Pd 1.38 -2.39 -0.01", "Pd -1.38 -2.39 -0.01", "Pd 2.76 0.00 -0.02", "Pd -2.76 0.00 -0.02", "Pd 4.13 2.38 -0.01", "Pd -4.13 2.38 -0.01", "Pd 0.00 4.77 -0.01"]}}, "as_the_other_functionals_relaxed_it": {"rev-vdW-DF2": {"lattice_longer_by_percent": 0.6, "distance_from_its_H_to_Pd_ang": 2.39}, "vdW-DF2": {"lattice_longer_by_percent": 5.1, "binding": "No atom of it is within bonding distance of the surface, and it has no ordinary hydrogen bond.", "distance_from_its_H_to_Pd_ang": 3.04}}, "orbital_levels_from_the_vacuum_eV": {"about": "An empty level within 1.2 eV of the vacuum is left out.", "r²SCAN+rVV10": {"free_adsorbate": {"highest_filled": -9.78}}}, "runs_below": "They are those on the slab with its adsorbate, and any that ran out of memory. The references' had like inputs, and are left out with their warnings. The first steps were stopped after six on purpose, which the DFT code can call a failure.", "run_times": ["relaxations with a learned potential, and not DFT (69 atoms): 12 s on one shared H100.", "search for poses with the learned potential PET-MAD-S 1.6.0 and D3 (69 atoms): 429 s on 16 vCPUs (AMD EPYC).", "r²SCAN+rVV10 first steps from several poses in the DFT code, 3 runs (69 atoms): 301 to 1,172 s each on 8 vCPUs (AMD EPYC).", "r²SCAN+rVV10 relaxation, 2 runs (69 atoms): 84 to 103 s each on 8 vCPUs (AMD EPYC).", "r²SCAN+rVV10 forces at displaced structures, for vibrations, in the DFT code (69 atoms): 1,744 s on 8 vCPUs (AMD EPYC).", "r²SCAN+rVV10 single point, 3 runs (69 atoms): 293 to 834 s each on 8 vCPUs (AMD EPYC, Intel Xeon).", "rev-vdW-DF2 relaxation (69 atoms): 204 s on 8 vCPUs (AMD EPYC).", "rev-vdW-DF2 single point (69 atoms): 97 s on 8 vCPUs (AMD EPYC).", "vdW-DF2 relaxation (69 atoms): 374 s on 8 vCPUs (AMD EPYC).", "vdW-DF2 single point (69 atoms): 104 s on 8 vCPUs (AMD EPYC)."]}